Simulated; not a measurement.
{"subject": "Segregation of F as an interstitial to the coincidence interface of Si-terminated CoSi2(111) with N-terminated WC-type TaN(0001)", "series": ["Guests as interstitials at the coincidence interface of Si-terminated CoSi2(111) with N-terminated WC-type TaN(0001), in which the guest changes", "F as an interstitial at the interfaces of CoSi2 (fluorite), in which the other material or the faces that meet changes"], "method": "Plane-wave PAW r²SCAN, at a cutoff of 570 eV, with no spin–orbit coupling, zero-point energy or entropy. The periodic cell has 189 sites and one guest for every 0.86 nm² of the interface, 9.9 Å from its images. Its size is fixed, and its second interface, whose atoms are held, is 15.2 Å away across the CoSi2. The learned potential PET-MAD proposed forms at the interface from 66 starts. r²SCAN relaxed 6 of those forms, mostly the likeliest to be lowest. The perfect crystal, in a cell of 96 sites, was searched likewise. The potential also started the guest on the host's sites, with that atom pushed into a hole or onto the face, and in further holes. Forms that DFT found lower from those are included. Throughout, the perfect crystal included, the guest is an added atom. It may prefer another sort of site, which isn't compared here. A guest beside a vacancy wasn't tried, and a large one may lie lower there. Nor was it tried on the sites of the TaN or inside that, where it may lie lower. Relaxations ran to 0.015 eV/Å, looser than the program's default, on 4 k-points with a Gaussian smearing of 0.25 eV. Each energy is a single point on 28 k-points, at a smearing of 0.15 eV, with a search for lower electronic states, extrapolated to no smearing. In those the program solves a few k-points and interpolates to the rest, which isn't its default, and the search's trials take a coarser mesh. The other cells' meshes are about as dense. The other methods are such single points on r²SCAN's lowest structures, scaled to their own volume of CoSi2: PBEsol (510 eV, lengths × 0.9993) and RPBE (510 eV, lengths × 1.0144). Neighbours are an element's atoms up to 1.25 times as far as its nearest. A segregation energy is a form's energy less that of the guest's lowest form in the perfect crystal, so a negative one means that the interface binds it. The perfect crystal's lowest form was also relaxed in r²SCAN in a cell of 324 sites. That changes its lowest energy by -0.10 eV in r²SCAN, and the segregation energies count from there. PBEsol and RPBE take r²SCAN's change. Whether the guest would dissolve or precipitate isn't tested.", "known_errors": "In our tests on 6 cases at interfaces, twice the area moved the lowest segregation energy by 0.04 eV on average (8% of the mean size, and at most 0.11 eV), and the change in the work of separation by 0.07 eV on average (8% of the mean size, and at most 0.18 eV). Harder searches on other potentials found a form over 0.05 eV lower, in the bulk or at the interface, in none of 20 random cases, and on the faces in 4 of 20. None of those tests had a compound wire or SiO2. An added guest in a conducting compound has many forms. ", "lab_check": "Too few measurements could be compared to pass or fail our segregation energies at interfaces. Against the only one, a loosely measured enthalpy at Al's interface with Al₂O₃, r²SCAN bound the guest too weakly, by 57% of the measured size.", "clean_interface": {"method": "r²SCAN", "surface_cells_of_wire_and_partner": [7, 12], "angle_between_their_shortest_lattice_vectors_deg": 10.9, "wire_strain_percent": 0, "partner_principal_strains_percent": [-2.2, -2.2], "wire_thickness_A": 15.2, "partner_thickness_A": 9.9, "wire_atoms_in_a_full_layer": 21, "wire_atoms_added_at_the_interface": 0, "wires_outer_layers": [{"atoms": 21, "spacing_from_the_partners_first_layer_A": 2.14}], "pairs_across_the_interface": {"Co-N": {"shortest_A": 2.03, "within_2.36_A": {"pairs_per_nm2": 7.0, "mean_A": 2.12}}, "Co-Ta": {"shortest_A": 3.08, "within_3.55_A": {"pairs_per_nm2": 3.5, "mean_A": 3.29}}, "Si-N": {"shortest_A": 1.7, "within_2.18_A": {"pairs_per_nm2": 14.0, "mean_A": 1.8}}, "Si-Ta": {"shortest_A": 2.53, "within_3.37_A": {"pairs_per_nm2": 12.8, "mean_A": 3.0}}}, "a_layer_of_the_wire": "It has 3 planes, over which its values are means. The outermost plane is 1.38 Å from the partner's first layer.", "work_of_parting_one_layer_within_the_wire_J_m2": 3.07, "found_by": "learned potentials' searches over translations and the number of the wire's formula units, with the lowest forms relaxed in r²SCAN. The orientation and termination were chosen, and the interface was kept sharp."}, "in_the_perfect_crystal": [{"form": "near a site of Co, whose atom it has pushed into a hole", "r²SCAN": {"site_without_the_guest": {"neighbours": "8 Si at a mean 2.30 Å", "Voronoi_volume_A3": 10.6}, "guest_to_the_pushed_atom_A": 3.18, "guest_off_that_site_A": 0.95, "guest_to_neighbours_A": {"Si": [1.85, 1.86]}, "guest_Voronoi_volume_A3": 13.8, "largest_move_of_the_host_but_for_the_pushed_atom_A": 0.26, "guest_Bader_charge_e": -0.99}}, {"form": "interstitial", "r²SCAN": {"nearest_site_of_the_clean_cell_A": 1.36, "guest_to_neighbours_A": {"Si": [1.79, 1.79], "Co": [1.9]}, "guest_Voronoi_volume_A3": 11.8, "largest_move_of_the_host_A": 0.53, "guest_Bader_charge_e": -0.97, "above_the_lowest_eV": 1.11}}], "at_the_interface": [{"form": "near a site of Co, whose atom it has pushed into a hole, 1.4 Å from the plane", "such_places_per_nm2": 1.17, "r²SCAN": {"site_without_the_guest": {"neighbours": "2 N at a mean 2.17 Å and 6 Si at a mean 2.40 Å", "Voronoi_volume_A3": 10.7}, "guest_to_the_pushed_atom_A": 3.06, "guest_off_that_site_A": 1.05, "guest_to_neighbours_A": {"Si": [1.77, 1.84]}, "guest_Voronoi_volume_A3": 13.1, "largest_move_of_the_host_but_for_the_pushed_atom_A": 0.43, "guest_Bader_charge_e": -0.97, "segregation_energy_eV": -1.81}}, {"form": "interstitial, 1.3 Å from the plane", "such_places_per_nm2": 1.17, "r²SCAN": {"nearest_site_of_the_clean_cell_A": 1.17, "guest_to_neighbours_A": {"Si": [1.67, 2.06], "Co": [2.01]}, "guest_Voronoi_volume_A3": 11.2, "largest_move_of_the_host_A": 0.63, "guest_Bader_charge_e": -0.94, "segregation_energy_eV": -0.74}}, {"form": "near a site of Co, whose atom it has pushed into a hole, 1.5 Å from the plane", "such_places_per_nm2": 1.17, "r²SCAN": {"site_without_the_guest": {"neighbours": "7 Si at a mean 2.28 Å", "Voronoi_volume_A3": 11.6}, "guest_to_the_pushed_atom_A": 3.03, "guest_off_that_site_A": 1.16, "guest_to_neighbours_A": {"Si": [1.77, 1.89]}, "guest_Voronoi_volume_A3": 13.6, "largest_move_of_the_host_but_for_the_pushed_atom_A": 1.12, "guest_Bader_charge_e": -0.97, "segregation_energy_eV": -0.74}}, {"form": "interstitial, 1.3 Å from the plane", "such_places_per_nm2": 1.17, "r²SCAN": {"nearest_site_of_the_clean_cell_A": 1.27, "guest_to_neighbours_A": {"Si": [1.77, 1.83], "Co": [2.09]}, "guest_Voronoi_volume_A3": 11.6, "largest_move_of_the_host_A": 0.91, "guest_Bader_charge_e": -0.97, "segregation_energy_eV": -0.48}}, {"form": "interstitial, 1.3 Å from the plane", "such_places_per_nm2": 1.17, "r²SCAN": {"nearest_site_of_the_clean_cell_A": 1.09, "guest_to_neighbours_A": {"Si": [1.77, 1.93], "Co": [1.98]}, "guest_Voronoi_volume_A3": 11.4, "largest_move_of_the_host_A": 1.01, "guest_Bader_charge_e": -0.95, "segregation_energy_eV": -0.47}}, {"form": "interstitial, 1.5 Å from the plane", "such_places_per_nm2": 1.17, "r²SCAN": {"nearest_site_of_the_clean_cell_A": 1.06, "guest_to_neighbours_A": {"Si": [1.72, 1.88], "Co": [2.06]}, "guest_Voronoi_volume_A3": 11.1, "largest_move_of_the_host_A": 0.7, "guest_Bader_charge_e": -0.98, "segregation_energy_eV": -0.38}}], "lowest_form": {"segregation_energy_eV": {"r²SCAN": -1.81, "PBEsol": -1.67, "RPBE": -1.85}, "agreement": "The methods agree on the sign. In r²SCAN, PBEsol and RPBE the interface binds the guest. They span 0.18 eV, or 10% of the largest."}, "cohesion": {"method": "The cell is parted between its two materials by 13 Å of vacuum, with a dipole correction, and relaxed. The change in the work of separation is the guest's energy on the faces less that in its lowest form at the interface (Rice and Wang's measure), so a positive one strengthens it and a negative one embrittles it. This is ideal brittle parting, with no plasticity, and it matters only as far as the guest gathers there. r²SCAN relaxed 4 forms on the faces, all but one from the potential. The two materials stay joined at the cell's second interface.", "lab_check": "This sort missed its lab check, of the sign of a guest's effect on adhesion. With the guest in the lowest form that counted on either face, r²SCAN (in some cases r²SCAN+rVV10) had the right sign in 12 of 13 cases where it lowers a measured adhesion, and in 6 of 11 where it raises one (3 of 11 before we found values on oxides' faces unsound, and stopped counting them). With the guest kept on the wire's face those were 9 of 13 and 9 of 11. Most of the measurements are loose, and a bare face can be far more reactive than a real one.", "doubts": ["Some of these results are doubtful; see the notes after them."], "with_the_guest_on_the_face_of_the_wire": {"form": "added, 1.7 Å beyond the outermost plane of the face of CoSi2", "r²SCAN": {"guest_to_neighbours_A": {"Si": [1.61]}, "largest_move_of_the_host_A": 0.07, "guest_Bader_charge_e": -0.88, "change_in_work_function_eV": 0.22, "segregation_energy_eV": -3.18}, "change_in_work_of_separation_eV_per_guest": {"r²SCAN": -1.38, "PBEsol": -1.42, "RPBE": -1.38}, "at_this_coverage": {"r²SCAN": {"J_m2": -0.26, "percent_of_the_clean_work": -8.2}}, "agreement": "The methods agree on the sign. In r²SCAN, PBEsol and RPBE it lowers the work of this parting, which isn't the easiest. They span 0.04 eV, or 3% of the largest."}, "with_the_guest_on_the_face_of_the_other_material": {"form": "added, on an atom of Ta that has come out through the N layer of the face of TaN", "r²SCAN": {"guest_to_neighbours_A": {"Ta": [1.87]}, "largest_move_of_the_host_A": 0.05, "guest_Bader_charge_e": -0.66, "change_in_work_function_eV": 1.64, "segregation_energy_eV": -4.76}, "change_in_work_of_separation_eV_per_guest": {"r²SCAN": -2.95, "PBEsol": -2.93, "RPBE": -2.94}, "at_this_coverage": {"r²SCAN": {"J_m2": -0.55, "percent_of_the_clean_work": -17.6}}, "agreement": "The methods agree on the sign. In r²SCAN, PBEsol and RPBE it lowers the work of separation of the interface. They span 0.02 eV, or 1% of the largest."}, "notes_on_the_results": {"doubts": ["Relaxed again without the guest, the host of the form on the TaN ends in another form, 1.44 eV below the clean parted cell in r²SCAN. The guest's energies there count from that host. If it takes that form only once the guest has gone, they're too high by as much.", "The clean CoSi2 parts more easily within itself, so this isn't where the joint would break, and its own atoms may also gain by staying on the other face.", "So its faces are metastable, and the value of a guest that disturbs them is unsure by up to about 1.6 eV."]}}, "structure": {"about": "The lowest form at the interface, relaxed in r²SCAN, in Å, from the guest outwards. The interface is normal to z.", "cell": [[9.396, 3.255, 0.0], [-7.517, 6.51, 0.0], [-0.775, 0.227, 25.058]], "atoms": "F 0.00 0.00 0.00; Si 1.62 -0.55 0.46; Si -0.58 -1.42 -1.01; N -1.25 -0.08 2.14; N 1.62 -0.61 2.13; Si 1.63 2.19 -0.79; Si -0.53 1.07 -2.59; Si -2.60 -0.52 1.16; Co 1.43 -2.46 -0.69; Co -0.44 2.80 -1.15; N 0.61 2.12 2.14; Si -2.46 1.86 -0.75; Si -0.33 -3.22 0.49; Si -0.55 3.05 1.11; Co 3.25 0.90 -0.10; Co -0.59 -1.02 -3.18; Ta 0.37 0.47 3.38; Co -2.49 -2.39 -0.06; N -0.19 -2.81 2.14; Si 3.30 -1.21 -1.12; Si 1.39 -2.01 -2.78; N -1.98 2.67 2.14; Co 1.33 2.26 -3.06; Si -2.45 -2.20 -2.43; Ta -1.43 -1.71 3.43; N -2.96 -2.13 1.97; Si 3.25 1.10 -2.43; Si 1.35 0.11 -4.01; Co -4.18 0.75 0.04; Ta 1.38 -2.26 3.39; Ta -2.41 1.07 3.43; N 3.52 1.64 1.97; N -3.90 0.43 2.02; Co -2.37 2.27 -3.05; Co 1.28 4.35 0.06; Si -4.29 -1.28 -0.94; Si 3.16 -3.37 0.43; Ta 3.24 -0.04 3.35; Si -2.44 0.07 -3.97; N 2.70 -3.31 2.09; Co 3.26 -0.97 -3.38; Ta -0.52 3.20 3.57; Ta 2.24 2.61 3.40; Si -4.23 1.04 -2.34; N -1.16 -0.06 4.89; Si 4.99 -0.46 0.50; N 4.55 -1.07 2.06; Si -0.47 -3.21 -4.00; N 1.67 -0.61 4.84; Si 1.38 4.42 -2.35; Si -0.49 3.31 -4.01; N 0.73 2.09 4.92; Co -4.27 -1.06 -3.19; Ta -4.30 -1.16 3.36; Ta -0.50 -4.46 3.37; N -0.19 -2.80 4.87; Si -0.47 -1.05 -5.51; Co 5.11 -2.43 -0.57; N -2.10 2.67 4.93; Si 1.40 2.21 -5.45; Ta 4.22 -2.73 3.37; Si 3.28 -3.23 -4.00; N -3.02 -2.23 4.85; Si -6.07 -0.21 0.86; Si 5.13 -2.02 -2.70; N 3.54 1.56 4.84; N -3.98 0.49 4.86; Ta 0.41 0.47 6.30; Si -2.35 2.21 -5.45; Ta -5.20 1.56 3.35; Si -6.10 1.82 -0.76; Co 1.41 0.03 -6.27; N 2.63 -3.32 4.85; Si 5.18 0.08 -4.06; Si 3.33 -1.05 -5.62; Co -2.34 0.05 -6.25; Ta -1.46 -1.69 6.30; N 4.50 -1.13 4.83; Ta 1.36 -2.24 6.30; Ta -2.41 1.03 6.32; Ta 6.12 -0.59 3.34; Si -4.22 -1.06 -5.51; Ta 3.23 -0.06 6.27; Co -0.42 -3.21 -6.27; Co -0.48 3.27 -6.25; Si -0.46 1.11 -7.02; Ta -0.52 3.20 6.35; N -6.78 0.90 2.03; Si 6.98 -1.18 -0.97; Co -6.10 2.25 -3.00; Ta 2.30 2.65 6.31; Si -6.15 0.06 -3.89; Si 1.44 -2.14 -7.09; Ta -4.28 -1.14 6.27; Ta -0.51 -4.40 6.31; Si -2.31 -2.12 -7.07; Co 3.30 -3.24 -6.27; Si 3.30 1.12 -7.00; N -1.16 -0.06 7.74; N 7.32 -1.86 2.06; Co 7.07 -1.03 -3.26; N 1.66 -0.61 7.72; Ta 4.16 -2.76 6.31; N 0.74 2.11 7.75; Co 5.22 0.04 -6.33; N -0.23 -2.78 7.75; Si -4.23 1.10 -6.99; Ta -5.22 1.57 6.30; Si 1.42 4.36 -6.97; N -6.78 1.01 4.86; Si -6.09 2.20 -5.42; N -2.10 2.67 7.76; N -3.03 -2.23 7.68; N 3.55 1.57 7.71; Si 1.45 -0.01 -8.55; Co -6.12 0.03 -6.17; N -3.96 0.51 7.72; Ta 6.05 -0.60 6.27; N 2.60 -3.30 7.76; Si -2.27 0.02 -8.55; N 7.33 -1.67 4.90; N 4.47 -1.13 7.71; Si 5.19 -2.14 -7.07; Si 7.08 -1.04 -5.55; Si -0.45 -3.20 -8.55; Si -0.46 3.26 -8.54; Ta 0.41 0.48 9.16; Co -0.39 1.09 -9.31; Ta -1.50 -1.69 9.22; Ta 1.31 -2.23 9.24; Ta -2.37 1.06 9.24; Ta 3.19 -0.04 9.18; Si 3.37 -3.22 -8.55; Ta -0.52 3.17 9.23; Co 1.48 -2.17 -9.47; Ta 2.31 2.61 9.24; Co -2.29 -2.12 -9.41; Co 3.32 1.08 -9.30; Si 5.23 0.03 -8.60; Ta -4.27 -1.11 9.12; Co -4.16 1.07 -9.28; Si -0.43 -1.03 -10.18; Ta -0.55 -4.44 9.24; Co 1.42 4.34 -9.24; N -6.79 1.01 7.75; Si -6.07 -0.04 -8.46; Si 1.47 2.21 -10.08; Ta 4.17 -2.72 9.25; Si -2.26 2.20 -10.06; N -1.09 -0.06 10.56; Ta -5.22 1.58 9.22; N 1.65 -0.56 10.59; N 7.31 -1.70 7.73; Si 3.40 -1.06 -10.18; N 0.75 2.03 10.61; N -0.29 -2.83 10.49; Co 5.23 -2.13 -9.39; Ta 6.05 -0.63 9.13; Si -4.20 -1.09 -10.12; N -3.12 -2.26 10.40; N -3.93 0.48 10.45; N -2.10 2.72 10.63; N 3.69 1.57 10.55; N 2.59 -3.29 10.49; N 4.46 -1.02 10.50; Si -0.31 1.21 -11.54; Si -6.09 2.10 -9.71; Si 0.57 0.40 11.67; Si 1.50 -1.84 -11.70; Si 3.27 1.06 -11.50; Si -2.29 -2.10 -11.69; Si -4.09 1.10 -11.52; Si 1.55 4.36 -11.50; Si -1.06 3.60 11.82; Si 4.90 0.47 11.38; Si 7.13 -1.05 -10.14; Si -3.30 0.30 12.03; Si -0.91 -2.92 12.10; N -6.78 1.00 10.48; Co -1.25 -0.61 12.50; Co 1.57 -4.09 -11.81; Co -2.15 2.20 -12.32; Co 2.60 -0.72 12.45; Co 1.56 2.23 -12.47; Si 2.60 -3.03 12.18; N 7.19 -1.70 10.59; Si 5.31 -2.06 -11.68; Co -4.41 -1.18 -12.43; Si -6.79 0.63 12.15; Co 7.34 -1.02 -12.42"}, "run_times": ["relaxations with the learned potential PET-MAD, which propose the guest's sites, 4 runs (96 to 189 atoms): 121 to 1,026 s each on 16 vCPUs (AMD EPYC).", "r²SCAN relaxation, 22 runs (96 to 190 atoms): 46 to 1,580 s each on 8 vCPUs (AMD EPYC, Intel Xeon).", "r²SCAN single point, with a search for lower electronic states, in the DFT code, 5 runs (96 to 97 atoms): 453 to 633 s each on 8 vCPUs (AMD EPYC, Intel Xeon).", "PBEsol stresses of the perfect crystal, for its lattice, in the DFT code (3 atoms): 6 s on 16 vCPUs (AMD EPYC).", "PBEsol single point, with a search for lower electronic states, in the DFT code, 2 runs (96 to 97 atoms): 263 to 292 s each on 8 vCPUs (AMD EPYC).", "RPBE stresses of the perfect crystal, for its lattice, in the DFT code (3 atoms): 6 s on 16 vCPUs (AMD EPYC).", "RPBE single point, with a search for lower electronic states, in the DFT code, 2 runs (96 to 97 atoms): 343 to 434 s each on 8 vCPUs (AMD EPYC).", "r²SCAN single point, with a search for lower electronic states, in the DFT code (189 atoms): 3,213 s on 16 vCPUs (Intel Xeon).", "r²SCAN single point, with a search for lower electronic states, in the DFT code, 13 runs (189 to 325 atoms): 88 to 345 s each on one H100.", "PBEsol single point, with a search for lower electronic states, in the DFT code, 7 runs (189 to 190 atoms): 29 to 65 s each on one H100.", "RPBE single point, with a search for lower electronic states, in the DFT code, 7 runs (189 to 190 atoms): 32 to 147 s each on one H100.", "r²SCAN relaxation, 10 runs (189 to 325 atoms): 18 to 34 s each on one H100."]}